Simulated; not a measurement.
{"step": "MoOI4* → MoOI3* + I*", "face": "hexagonal MoSi₂(10-11)", "about": "Part of a network of reactions for the thermal atomic layer deposition of MoSi2 on itself. The slab was cut from the crystal at rev-vdW-DF2's lattice (a = 4.612, c = 6.600 Å), and is 6.8 Å thick, with its lowest 45% of atoms held and Si outermost. In rev-vdW-DF2 it had the lowest surface energy, by only 0.7%, of 24 endings of 6 low-index faces that aren't polar, each in its smallest cell, at chemical potentials midway between those of the film's equilibria with its two neighbouring solids. In rev-vdW-DF2's tests of this slab with Cl, CO and an adatom, a finer k-mesh than the energies' moved an energy of adsorption by up to 0.02 eV (1.5%), a wider cell (where the site was the same) by 0.02 eV (1.3%), and more held layers by 0.03 eV (2.0%), where the percentages are of those energies' mean size. The solid MoSi2 of a cycle's reactions is the usual form, against which this one's static energy is +0.028 eV an atom in rev-vdW-DF2. The film is taken to be this form of the crystal, though it may grow in another, or be amorphous.", "method": "Plane-wave PAW DFT in our DFT code. rev-vdW-DF2 made the structures and vibrations, from starts that learned potentials proposed, and r²SCAN+rVV10, optB88-vdW and RPBE are single points on those structures. optB88-vdW is close kin to rev-vdW-DF2, so their agreement shows little, and RPBE has no dispersion, so it binds large fragments too weakly. A star marks what is adsorbed. Each fragment is alone in its cell on a clean face, where a film that grows is crowded and rough. Energies are electronic, with no zero-point energy unless they say so. The slab is Mo18Si42, with its lowest 27 atoms held, in a cell of 1.07 nm² by 25 Å, with a dipole correction. Its k-mesh is 2×2 shifted for structures and 3×3 for energies, which are extrapolated from a Gaussian smearing of 0.2 eV. Each energy had a search for lower electronic states. rev-vdW-DF2's also tested for a magnet, and the other methods have spin only where it found one. Wavenumbers are with the slab held still, so by the reduced mass the stretch of a bond to one of its atoms is too low, by up to about half where that atom is much the lighter. Reactants and products are each at their lowest found, and apart, from runs that aren't among those timed here. Free molecules and solids were relaxed in rev-vdW-DF2 too, in cells and meshes of their own, and each method has one cutoff for them and the slab. Atoms count as bonded within 1.22 times the sum of their covalent radii plus 0.1 Å, and hollows of different stacking aren't told apart.", "search": "The learned potential PET-MAD began 18 scans and 40 guesses with the bonds half made, and refined the lowest, which it also tried at 24 other places. Another learned potential climbed from 32 copies of the lowest tops. DFT tried 3 of the lowest paths, and a lower one may exist. Moves between sites and conformers are taken to be faster than the step. One calculator jumped between all these structures, which is the likely cause of any warning on its trajectory's energy.", "known_errors": ["Against 15 barriers of small molecules on Ru, Rh, Ir and NiAl, derived from measurements (three are those of functionals that match molecular beams, one of them RPBE), the mean absolute error was 0.41 eV (46% of the mean size) in rev-vdW-DF2, 0.50 (55%) in r²SCAN+rVV10, 0.35 (39%) in optB88-vdW and 0.16 (18%) in RPBE. On average rev-vdW-DF2 put the 7 from the gas 0.56 eV (77%) too low, the 5 splittings on the surface 0.29 eV (31%) too low and the 3 recombinations 0.28 eV (22%) too high. In rev-vdW-DF2, 29 differences between them of over 0.2 eV (0.87 on average) were 58% off, and 86% had the right sign. So rev-vdW-DF2 missed our pass mark (0.2 eV and 25%, with differences under 50% off and 85% right in sign). RPBE met it. Trends between faces are barely tested. No measured case had a halogen, a precursor or a large ligand, or was on Mo or a silicide.", "In all 26 whole reactions that were checked against tabulated enthalpies (of metal halides, carbonyls and RuO₄), all four methods put the way from the gaseous precursor to the film too far uphill, by a mean 1.6 to 1.9 eV a molecule (47% to 57% of the mean size). Their spread doesn't show this error, and how it's shared among the steps is unknown.", "A random 162 steps were searched again on PET-MAD alone, about three times as hard and from another seed. In rev-vdW-DF2 its top was over 0.1 eV lower (about 14% of a typical barrier) in 24, and that much higher in 11. Only 10 of the lower ones were converged saddles that lead to the products, and those were at most 0.5 eV lower.", "As a test of the program alone, VASP made r²SCAN+rVV10 single points on the same structures for 1099 steps of smaller fragments without spin. Its barriers differed from our DFT code's by a mean 0.004 eV (0.6% of their mean size), and by at most 0.03."], "outcome": "The top is a saddle that was converged on DFT's forces, with a negative curvature along its mode. DFT relaxations from its two sides gave the structures before and after it. Those could stop at 0.05 eV/Å, so either may be a shelf and no true minimum. The saddle's mode hardly changes the reacting Mo–I distance, so it's mainly another motion, such as a turn, a slide or an approach to the slab.", "top_above_the_reactants_eV": {"rev-vdW-DF2": 0.18, "r²SCAN+rVV10": 0.11, "optB88-vdW": 0.17, "RPBE": 0.16, "range": "0.07 eV, 45% of their mean size (0.07 eV without RPBE)"}, "top_above_the_free_molecule_eV": {"rev-vdW-DF2": -3.81, "r²SCAN+rVV10": -4.28, "optB88-vdW": -3.65, "RPBE": -1.66, "range": "2.62 eV, 78% of their mean size (0.63 eV without RPBE)", "signs": "agree"}, "reaction_energy_eV": {"rev-vdW-DF2": -1.06, "r²SCAN+rVV10": -1.12, "optB88-vdW": -1.18, "RPBE": -0.87, "range": "0.31 eV, 29% of their mean size (0.12 eV without RPBE)", "signs": "agree"}, "rates": {"about": "By transition-state theory, at kT/h over the highest in free energy of the top and the two sides, with no tunnelling, diffusion or count of equivalent paths. Where two fragments meet, a constant is per site, and is to be multiplied by both coverages. The adsorbate's atoms vibrate harmonically on a rigid slab, with imaginary modes and those under 50 cm⁻¹ raised to that, which understates the entropy of what is loosely bound.", "°C": [200, 300, 400], "forward": {"rev-vdW-DF2_zero_point_change_to_the_top_eV": -0.01, "rev-vdW-DF2_prefactor_over_the_top_at_300_°C_per_s": "2.6e+12", "log10_rate_constant_per_s": {"rev-vdW-DF2": [10.5, 10.9, 11.1], "r²SCAN+rVV10": [11.3, 11.5, 11.6], "optB88-vdW": [10.7, 11.0, 11.2], "RPBE": [10.7, 11.0, 11.3], "range": [0.8, 0.6, 0.5], "range_without_RPBE": [0.8, 0.6, 0.5]}}, "backward": {"rev-vdW-DF2_zero_point_change_to_the_top_eV": -0.01, "rev-vdW-DF2_prefactor_over_the_top_at_300_°C_per_s": "1.9e+12", "log10_rate_constant_per_s": {"rev-vdW-DF2": [-0.8, 1.5, 3.1], "r²SCAN+rVV10": [-0.8, 1.5, 3.1], "optB88-vdW": [-2.0, 0.5, 2.2], "RPBE": [1.3, 3.2, 4.6], "range": [3.3, 2.7, 2.4], "range_without_RPBE": [1.2, 1.0, 0.9]}}, "from_the_gas": {"about": "Of an ideal gas that is trapped at every collision, and then either leaves or takes this step, on 15 sites a nm².", "collisions_per_site_and_s_at_10_Pa": [3200.0, 2900.0, 2700.0], "log10_chance_per_collision": {"rev-vdW-DF2": [0.0, 0.0, 0.0], "r²SCAN+rVV10": [0.0, 0.0, 0.0], "optB88-vdW": [0.0, 0.0, 0.0], "RPBE": [0.0, 0.0, 0.0], "range": [0.0, 0.0, 0.0], "range_without_RPBE": [0.0, 0.0, 0.0]}}}, "in_rev-vdW-DF2": {"apart": {"MoOI4*": "Mo to 1 Mo and 3 Si; I to 1 Si (×2); I to 1 Mo and 1 Si; O to 2 Si", "MoOI3*": "Mo to 2 Mo and 3 Si; I to 1 Si (×3); O to 1 Mo and 1 Si", "I*": "I to 1 Mo and 1 Si"}, "along_the_path": {"before": {"eV_against_the_top_on_the_structures_mesh": -0.18, "parting_Mo1–I2_Å": 2.95, "bonded": "Mo to 1 Mo and 3 Si; I to 1 Si (×2); I to 1 Mo and 1 Si; O to 2 Si"}, "top": {"eV_against_the_top_on_the_structures_mesh": 0.0, "parting_Mo1–I2_Å": 2.94, "bonded": "Mo to 1 Mo and 3 Si; I to 1 Si (×2); I to 1 Mo and 2 Si; O to 2 Si"}, "after": {"eV_against_the_top_on_the_structures_mesh": -0.52, "parting_Mo1–I2_Å": 4.35, "bonded": "Mo to 2 Mo and 3 Si; I to 1 Si; I to 2 Si; I to 1 Mo and 2 Si; O to 2 Si"}}, "at_the_top": {"bonds_to_the_slab_Å": {"Mo1–Si(s)": [2.46, 2.53, 2.56], "Mo1–Mo(s)": [3.12], "I2–Si(s)": [2.68], "I4–Si(s)": [2.72], "I5–Si(s)": [2.69, 3.0], "I5–Mo(s)": [2.98], "O6–Si(s)": [1.74, 1.81]}, "own_bonds_Å": {"Mo1–I2": 2.94, "Mo1–I3": 2.77, "Mo1–I4": 2.93, "Mo1–I5": 3.29, "Mo1–O6": 2.4}, "bader_charge_e": -1.98, "bader_charges_e": {"Mo1": 0.72, "I2": -0.27, "I3": -0.36, "I4": -0.25, "I5": -0.25, "O6": -1.56}, "work_function_eV": {"clean": 5.07, "with_it": 5.17}, "d_band_centre_of_the_bonded_atoms_when_clean_eV": -0.1, "largest_move_of_a_slab_atom_Å": 0.23, "wavenumbers_cm-1": "17 38 44 48 56 65 72 82 96 103 106 113 172 184 220 268 419 537", "structure_Å": "Mo1 0.00 0.00 1.20; I2 -2.17 -1.60 2.37; I3 0.59 0.44 3.87; I4 -1.86 2.15 1.90; I5 3.05 -1.17 1.64; O6 1.54 1.83 1.02; Mo(s) 1.92 -0.88 -1.10; Si(s) -0.02 0.86 -1.18; Si(s) -2.05 -0.48 -0.06; Si(s) -0.02 -2.26 0.00; Si(s) -3.10 1.97 -0.52; Si(s) 4.45 -1.63 -0.61; Si(s) 2.94 1.32 -0.03; Si(s) 1.04 3.05 -0.11"}}, "notes": ["Past the top further bonds part, to give MoI3* + I* + O*, so the path doesn't end at the equation's products, and any backward rate follows only from detailed balance.", "No barrier was sought between the gas and its adsorbed state."], "doubts": ["Some of these results are doubtful; see the notes after them."], "notes_on_the_results": {"doubts": ["MoOI3* moves an atom of the slab by 0.77 Å, so it doesn't simply lie on the face as that was cut.", "I* moves an atom of the slab by 0.85 Å, so it doesn't simply lie on the face as that was cut.", "On a rigid slab the saddle has no imaginary mode, so its lowest one is left out of the rates."]}, "run_times": ["a search for a fragment's poses with the learned potential PET-MAD (66 atoms): 458 s on 16 vCPUs (AMD EPYC).", "a search for a step's saddles with the learned potential PET-MAD (66 atoms): 703 s on 16 vCPUs (Intel Xeon).", "rev-vdW-DF2 search for a saddle and its ends in our DFT code, with the learned potential PET-MAD choosing the steps, 2 runs (66 atoms): 545 to 792 s each on 16 vCPUs (AMD EPYC).", "rev-vdW-DF2 relaxation of a slab in our DFT code (60 atoms): 35 s on 16 vCPUs (Intel Xeon).", "rev-vdW-DF2 single point on a slab in our DFT code, with a search for lower electronic states, 3 runs (60 to 66 atoms): 21 to 399 s each on 16 vCPUs (AMD EPYC, Intel Xeon).", "r²SCAN+rVV10 single point on a slab in our DFT code, with a search for lower electronic states, 2 runs (60 to 66 atoms): 94 to 107 s each on 16 vCPUs (AMD EPYC, Intel Xeon).", "optB88-vdW single point on a slab in our DFT code, with a search for lower electronic states, 2 runs (60 to 66 atoms): 33 to 38 s each on 16 vCPUs (AMD EPYC, Intel Xeon).", "RPBE single point on a slab in our DFT code, with a search for lower electronic states, 2 runs (60 to 66 atoms): 27 to 33 s each on 16 vCPUs (AMD EPYC, Intel Xeon).", "searches for saddles and their ends with a learned potential, and not DFT (66 atoms): 20 s on one shared H100.", "rev-vdW-DF2 force constants of an adsorbate by finite differences in our DFT code (66 atoms): 325 s on 16 vCPUs (AMD EPYC)."]}